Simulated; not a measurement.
{"formula": "C2H6KNO4S2", "space_group": "P2_1/c", "property": "electric field gradients and quadrupole couplings", "method": {"name": "r²SCAN+rVV10", "program": "dft", "known_error": "In our tests on 74 crystals, 83 quadrupole couplings of various elements lay typically 10% from the measured ones, and within 25% four times in five, though small ones can be far off."}, "notes": ["The gradients are for atoms at rest. Vzz is the tensor's principal value of largest size. A coupling is the size of eQVzz/h, for the isotope's tabulated quadrupole moment Q (Stone, IAEA, INDC(NDS)-0833, 2021). A site's number counts its element's sites in the structure's order.", "Our tests had no ²H, and no ¹⁴N in a molecule. Where water or a CH₃, NH₃ or NH₄ group turns, a measured coupling is an average, and can be far smaller.", "The remaining notes are on the crystal's structure and ground state.", "The gap in r²SCAN+rVV10 is typically 20 to 30% too narrow, by our tests."], "caution": "Some of these results are doubtful; see the notes after them.", "values": {"sites": {"K": {"Vzz_1e21_V_per_m2": 0.81, "asymmetry": 0.52, "isotope": "39K", "quadrupole_coupling_size_MHz": 1.18, "highest_NQR_line_MHz": 0.618}, "C1": {"Vzz_1e21_V_per_m2": 2.1, "asymmetry": 0.08}, "C2": {"Vzz_1e21_V_per_m2": 2.3, "asymmetry": 0.18}, "O1": {"Vzz_1e21_V_per_m2": 12.7, "asymmetry": 0.04, "isotope": "17O", "quadrupole_coupling_size_MHz": 7.87, "highest_NQR_line_MHz": 2.36}, "O2": {"Vzz_1e21_V_per_m2": 12.2, "asymmetry": 0.1, "isotope": "17O", "quadrupole_coupling_size_MHz": 7.58, "highest_NQR_line_MHz": 2.27}, "O3": {"Vzz_1e21_V_per_m2": 12.5, "asymmetry": 0.07, "isotope": "17O", "quadrupole_coupling_size_MHz": 7.76, "highest_NQR_line_MHz": 2.32}, "O4": {"Vzz_1e21_V_per_m2": 12.4, "asymmetry": 0.06, "isotope": "17O", "quadrupole_coupling_size_MHz": 7.7, "highest_NQR_line_MHz": 2.31}, "N": {"Vzz_1e21_V_per_m2": 8.48, "asymmetry": 0.75, "Vzz_axis": "at 28° to its shortest bond (to S)", "isotope": "14N", "quadrupole_coupling_size_MHz": 4.19, "highest_NQR_line_MHz": 3.93}, "H1": {"Vzz_1e21_V_per_m2": 2.76, "asymmetry": 0.04, "isotope": "2H", "quadrupole_coupling_size_MHz": 0.191, "highest_NQR_line_MHz": 0.145}, "H2": {"Vzz_1e21_V_per_m2": 2.71, "asymmetry": 0.05, "isotope": "2H", "quadrupole_coupling_size_MHz": 0.187, "highest_NQR_line_MHz": 0.143}, "H3": {"Vzz_1e21_V_per_m2": 2.74, "asymmetry": 0.04, "isotope": "2H", "quadrupole_coupling_size_MHz": 0.19, "highest_NQR_line_MHz": 0.144}, "H4": {"Vzz_1e21_V_per_m2": 2.73, "asymmetry": 0.04, "isotope": "2H", "quadrupole_coupling_size_MHz": 0.189, "highest_NQR_line_MHz": 0.143}, "H5": {"Vzz_1e21_V_per_m2": 2.7, "asymmetry": 0.04, "isotope": "2H", "quadrupole_coupling_size_MHz": 0.187, "highest_NQR_line_MHz": 0.142}, "H6": {"Vzz_1e21_V_per_m2": 2.77, "asymmetry": 0.05, "isotope": "2H", "quadrupole_coupling_size_MHz": 0.192, "highest_NQR_line_MHz": 0.146}, "S1": {"Vzz_1e21_V_per_m2": -2.52, "asymmetry": 0.89, "isotope": "33S", "quadrupole_coupling_size_MHz": 4.22, "highest_NQR_line_MHz": 2.37}, "S2": {"Vzz_1e21_V_per_m2": 3.66, "asymmetry": 0.98, "isotope": "33S", "quadrupole_coupling_size_MHz": 6.14, "highest_NQR_line_MHz": 3.52}}}, "structure": {"cell": {"a": 7.516, "b": 8.372, "c": 11.824, "beta": 107.55}, "sites": [["K", "4e", 0.0675, 0.0228, 0.2893], ["C", "4e", 0.3052, 0.5835, 0.5271], ["C", "4e", 0.408, 0.1656, 0.6046], ["O", "4e", 0.008, 0.7265, 0.3982], ["O", "4e", 0.0543, 0.7041, 0.6127], ["O", "4e", 0.3109, 0.5317, 0.2471], ["O", "4e", 0.4357, 0.1111, 0.3307], ["N", "4e", 0.2353, 0.5969, 0.0269], ["H", "4e", 0.2324, 0.0302, 0.0218], ["H", "4e", 0.2794, 0.2279, 0.6006], ["H", "4e", 0.3577, 0.5964, 0.4513], ["H", "4e", 0.4176, 0.594, 0.6103], ["H", "4e", 0.4348, 0.1644, 0.5191], ["H", "4e", 0.5245, 0.2173, 0.6734], ["S", "4e", 0.1375, 0.7341, 0.518], ["S", "4e", 0.3836, 0.5323, 0.1459]], "relaxed_in": "r²SCAN+rVV10", "starting_structure": "a measured one from the Crystallography Open Database"}, "ground_state": {"method": "r²SCAN+rVV10", "program": "dft", "energy_above_hull_meV_per_atom": 211, "magnetic_order": "none"}, "notes_on_the_results": {"notes": ["By Löwdin's projections, N's p orbital along the axis of Vzz holds 1.17 electrons, and the two across it 1.62 each on average. These counts move charge from anions to cations, so they compare only between sites with like neighbours, and to about 0.03 electron. In our tests such counts followed large changes of a gradient, but not always those of about 10%.", "Where the asymmetry is near 1, Vzz's sign and axis say little."]}, "run_times": {"this_property": ["r²SCAN+rVV10 single point with electric field gradients (64 atoms, 60 k-points): 26 s on 16 vCPUs (AMD EPYC).", "r²SCAN+rVV10 single point (64 atoms, 60 k-points): 40 s on 16 vCPUs (AMD EPYC).", "Together these used 18 vCPU-minutes."]}}